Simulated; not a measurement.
{"formula": "Mg2Co5AlB2", "space_group": "P4/mbm", "property": "relaxed structure and formation energy", "method": {"name": "r²SCAN", "program": "dft", "known_error": "On alloys and other crystals with few anions or none in our tests, it missed measured formation enthalpies by 0.05 eV per atom and volumes by 1.5% on average. Its competing phases and elements may have used any of our builds. Put on one zero, their energies agreed within 0.13 meV per atom in nine of ten, but about one magnetic run in fifty ended in another state."}, "notes": ["A learned potential took the relaxation's first steps, and DFT finished it. No distortion of lower symmetry was looked for, except any that an order of spins or orbitals brings, so the crystal may be unstable against one.", "The hull is built from a list of measured and predicted phases of these elements, in the same method. Most of those were relaxed by a learned potential and then loosely by DFT, which in a few left the potential's cell as it was.", "In our tests the cohesive energies of 22 transition metals missed by 0.4 eV per atom on average, and a compound carries its elements' errors in proportion.", "The states at the Fermi level are averaged over about 0.1 eV.", "A label such as Co1 counts that element's sites, in the structure's order.", "Our list of phases has no other structure of this formula, so none was compared.", "r²SCAN puts the magnetic metals Cr, Fe and Co too low in energy beside many of their compounds, so one that has been made can seem unstable, most of all where that element is among its competing phases. In our tests, the formation energies of CoSb, Co₂P, Zr₂Co, HfCo₂, FeGe, FeSi and Cr₃Si lay about 0.1 to 0.2 eV per atom above measured ones, but those of Pt's alloys with Cr or Fe (CrPt₃, FePt, FePt₃ and Fe₃Pt) lay about as far below."], "values": {"formation_energy_eV_per_atom": -0.216, "energy_above_hull_meV_per_atom": 19, "cohesive_energy_eV_per_atom": 4.52, "band_gap_eV": 0.0, "states_at_fermi_level_per_eV_per_atom": 0.4, "unenhanced_sommerfeld_coefficient_mJ_per_K2_per_mol_of_atoms": 0.95, "density_g_per_cm3": 6.18, "volume_Å3_per_atom": 10.54, "magnetic_order": "none", "dimensions_of_bonding": 3, "is_polar": false, "nearest_neighbours_Å": {"Co–B": 2.0, "Co–Al": 2.45, "Mg–B": 2.48}, "neighbours": {"Mg": "3 B (1 at 2.48 and 2 at 2.66 Å), 10 Co (2 at 2.59, 4 at 2.64 and 4 at 2.70 Å) and 2 Mg at 2.76 Å", "Co1": "4 B at 2.05 Å, 6 Co (4 at 2.51 and 2 at 2.76 Å) and 4 Mg at 2.59 Å", "Co2": "2 B at 2.00 Å (87° apart), 2 Al at 2.45 Å, 4 Co (1 at 2.51, 1 at 2.60 and 2 at 2.76 Å) and 4 Mg (2 at 2.64 and 2 at 2.70 Å)", "Al": "8 Co at 2.45 Å and 2 Al at 2.76 Å", "B": "6 Co (4 at 2.00 and 2 at 2.05 Å) and 3 Mg (1 at 2.48 and 2 at 2.66 Å)"}, "shortest_distances_of_other_pairs_Å": {"Mg–Al": 3.22}, "lowest_mixture_of_other_formulas": [{"formula": "MgCoB", "space_group": "P2_1/c", "share_of_atoms": 0.6, "formation_energy_eV_per_atom": -0.212, "structure_is_from": "our own calculations"}, {"formula": "CoAl", "space_group": "Pm-3m", "share_of_atoms": 0.2, "formation_energy_eV_per_atom": -0.537, "structure_is_from": "the Materials Project"}, {"formula": "Co", "share_of_atoms": 0.2}], "energy_above_that_mixture_meV_per_atom": 19}, "structure": {"cell": {"a": 8.74, "c": 2.759}, "sites": [["Mg", "4g", 0.1771, 0.6771, 0], ["Co", "2c", 0, 0.5, 0.5], ["Co", "8j", 0.0687, 0.2211, 0.5], ["Al", "2a", 0, 0, 0], ["B", "4g", 0.3776, 0.8776, 0]], "relaxed_in": "r²SCAN", "before_relaxation": {"source": "a calculated one from the Alexandria database", "space_group": "P4/mbm", "cell": {"a": 8.832, "c": 2.777}, "sites": [["Mg", "4g", 0.1775, 0.6775, 0], ["Co", "2c", 0, 0.5, 0.5], ["Co", "8j", 0.0678, 0.2213, 0.5], ["Al", "2a", 0, 0, 0], ["B", "4g", 0.3768, 0.8768, 0]]}}, "notes_on_the_results": {"notes": ["The formation energy is relative to hcp Mg, ferromagnetic fcc Co (lower in r²SCAN than its usual form), fcc Al and α-rhombohedral B.", "The relaxed crystal is itself among the listed phases, one from Alexandria.", "No lower state came from starting with parallel or opposed spins. The first, coarse run had moments, which died in the relaxation."]}, "run_times": {"relaxation_and_ground_state": ["The learned potential PET-OMat, first guess at the structure, which DFT may not use (20 atoms): 8 s on 4 vCPUs (AMD EPYC).", "r²SCAN single point, 12 runs: from 13 s (20 atoms, 40 k-points, spin-polarised) to 55 s (40 atoms, 72 k-points, spin-polarised, light settings) on 4 vCPUs, summing to 7.0 min.", "r²SCAN single point, 5 runs (spin-polarised, light settings): from 9 s (20 atoms, 144 k-points) to 35 s (40 atoms, 72 k-points) on 16 vCPUs, summing to 1.7 min.", "r²SCAN relaxation, 2 runs (20 atoms): 31 s (384 k-points, 4 steps) and 85 s (162 k-points, spin-polarised, 5 steps) on 4 vCPUs (Intel Xeon 6975P-C).", "r²SCAN relaxation (20 atoms, 162 k-points, spin-polarised, 5 steps): 17 s on 16 vCPUs (AMD EPYC).", "r²SCAN single point with band energies (20 atoms, 224 k-points, bands at 133 k-points): 29 s on 4 vCPUs (AMD EPYC 9R45).", "Together these used 70 vCPU-minutes."]}}